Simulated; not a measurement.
{"formula": "Mg4In3Sn2", "space_group": "P-1", "property": "Mössbauer parameters", "of": {"nucleus": "119Sn"}, "method": {"name": "r²SCAN", "program": "dft", "known_error": "In our tests its isomer shifts missed 27 measured ones by 0.12 mm/s on average, and its splittings were typically a quarter off, and too large for tin(II)."}, "notes": ["The parameters are for atoms at rest. Velocities are for the γ ray of 23.87 keV. The splitting has the sign of eQVzz, for the excited level's tabulated quadrupole moment Q of −132 mb (Stone, IAEA, INDC(NDS)-0833, 2021).", "The isomer shift is against CaSnO₃ or SnO₂, from the density at the nucleus by a straight line that is fitted to the measured shifts of 27 sites. How well it ranks similar crystals hasn't been tested.", "Spin–orbit coupling is left out, which can move the gradients at and beside In and Sn. In our tests it moved some heavy elements' by next to nothing, and Bi's in Bi₂Se₃ by over half."], "structure": {"cell": {"a": 4.472, "b": 5.411, "c": 9.919, "alpha": 101.96, "beta": 90.45, "gamma": 114.85}, "sites": [["Mg", "2i", 0.0052, 0.0064, 0.3316], ["Mg", "2i", 0.3347, 0.6664, 0.1117], ["In", "1a", 0, 0, 0], ["In", "2i", 0.3362, 0.6674, 0.4408], ["Sn", "2i", 0.3328, 0.6709, 0.7897]], "relaxed_in": "r²SCAN", "starting_structure": "a calculated one from the Alexandria database"}, "values": {"sites": {"Sn": {"isomer_shift_mm_per_s": 2.42, "quadrupole_splitting_mm_per_s": -0.78, "Vzz_1e21_V_per_m2": 9.08, "asymmetry": 0.5, "Vzz_axis": "at 85° to its shortest bond (to Mg)"}}}, "ground_state": {"method": "r²SCAN", "program": "dft", "energy_above_hull_meV_per_atom": 91, "magnetic_order": "none"}, "notes_on_the_results": {"notes": ["By Löwdin's projections, Sn's valence shell holds 1.67 s and 3.21 p electrons, of which the p orbital along the axis of Vzz holds 0.91 electrons, and the two across it 1.15 each on average. These counts move charge from anions to cations, so they compare only between sites with like neighbours, and to about 0.03 electron. In our tests such counts followed large changes of a gradient, but not always those of about 10%. In a few test crystals an s electron was worth about +3.6 mm/s of shift, and a p electron −0.4."]}, "run_times": {"this_property": ["r²SCAN single point with electric field gradients, 2 runs (9 atoms): 24 s (960 k-points) and 43 s (2,016 k-points) on 16 vCPUs (AMD EPYC).", "r²SCAN single point (9 atoms, 432 k-points): 21 s on 16 vCPUs (AMD EPYC).", "Together these used 23 vCPU-minutes."]}}